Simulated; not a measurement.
{"formula": "CeTe3", "space_group": "Cmcm", "property": "sound speeds, the Debye temperature, and rough estimates of the thermal conductivity", "method": {"name": "Christoffel's equation for sound, starting from the crystal as relaxed in r²SCAN", "program": "dft", "in_general": "The elastic constants, from strained cells in the ground state's own method, give the speeds and the Debye temperature. Cahill's model gives the conductivity of a glass, and Slack's formula a rough one for the crystal, with no scattering calculated and the anharmonicity guessed from Poisson's ratio. In our test on 51 measured crystals, with r²SCAN's elastic constants, Slack's was typically off by a factor of 2.6, either way. The ground state's own program gives the stresses. Our own scripts fit the elastic constants to them, and apply the published formulas.", "caveats": ["The ground state's runs didn't search the filling of the open d or f shell, so a state of lower energy, perhaps with a gap, may have been missed."]}, "values": {"longitudinal_sound_speed_of_a_polycrystal_in_km/s": null, "shear_sound_speed_of_a_polycrystal_in_km/s": null, "Debye_mean_of_the_sound_speeds_in_km/s": null, "highest_sound_speed_in_any_direction_in_km/s": null, "lowest_sound_speed_in_any_direction_in_km/s": null, "acoustic_impedance_of_a_polycrystal_in_MRayl": null, "Debye_temperature_from_the_elastic_constants_in_K": null, "least_lattice_thermal_conductivity_at_300_K_by_Cahill's_model_in_W/(m_K)": null, "lattice_thermal_conductivity_at_300_K_by_Slack's_formula_in_W/(m_K)": null}, "structure": {"cell": {"a": 4.414, "b": 26.705, "c": 4.413}, "sites": [["Ce", "4c", 0, 0.1706, 0.25], ["Te", "4c", 0, 0.295, 0.25], ["Te", "4c", 0, 0.5746, 0.25], ["Te", "4c", 0, 0.9254, 0.25]], "relaxed_in": "r²SCAN", "starting_structure": "a calculated one from the Materials Project"}, "notes_on_the_results": {"notes": ["Sound, from the elastic constants by the DFT code's r²SCAN: not settled, since a strained cell's calculation failed."]}, "run_times": {"this_calculation": ["r²SCAN relaxation in a fixed cell for the elastic constants (16 atoms, 256 k-points, spin-polarised, 4 steps): 45 min on 16 vCPUs (AMD EPYC).", "r²SCAN relaxation in a fixed cell for the elastic constants, with its SCF unconverged, 4 runs (16 atoms, 256 k-points, spin-polarised): 39 to 72 min each on 16 vCPUs, summing to 3.5 h.", "Together these used 68 vCPU-hours."]}}